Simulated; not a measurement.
{"formula": "Mg2In2Bi3", "space_group": "P-1", "property": "Bader charges", "method": {"name": "r²SCAN+rVV10, with Bader's analysis of the density", "program": "our DFT code", "known_error": "In our tests on over 100 crystals, our DFT code's and VASP's mean charges of an element differed by 0.01 e in the median, and by about 0.3 e at most, in perchlorates, where our DFT code's match a calculation with all the electrons."}, "notes": ["Sites are numbered by element in the order of the structure's list, and are given only where an element's atoms differ by 0.05 e or more.", "A Bader charge is not an oxidation state: in a salt it's usually smaller, and in an alloy it also counts how the atoms share the space.", "Our own script averages the atoms' charges, and gives any maximum of the density on a bond between two like atoms of a non-metal or metalloid to those atoms.", "Electrons between the atoms, as in an electride, count as an atom's unless the density has a maximum there.", "The values leave out spin–orbit coupling."], "structure": {"cell": {"a": 4.682, "b": 6.719, "c": 6.858, "alpha": 96.52, "beta": 106.7, "gamma": 95.13}, "sites": [["Mg", "2i", 0.3741, 0.0465, 0.7174], ["In", "2i", 0.4659, 0.408, 0.181], ["Bi", "1a", 0, 0, 0], ["Bi", "2i", 0.1358, 0.6961, 0.387]], "relaxed_in": "r²SCAN+rVV10", "starting_structure": "a calculated one from the Alexandria database"}, "values": {"mean_charges_e": {"Mg": 1.5, "In": 0.16, "Bi": -1.1}, "charges_of_unlike_sites_e": {"Bi1": -1.17, "Bi2": -1.07}, "mean_basin_volumes_Å3": {"Mg": 8.2, "In": 29.0, "Bi": 43.1}}, "ground_state": {"method": "r²SCAN+rVV10", "program": "our DFT code", "energy_above_hull_meV_per_atom": 88, "magnetic_order": "none"}, "run_times": {"this_property": ["Our DFT code, r²SCAN+rVV10 single point with Bader charges (7 atoms, 539 k-points): 15 s on 16 vCPUs (AMD EPYC)."]}}